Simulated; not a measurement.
{"formula": "GeF3", "space_group": "Fm-3m", "property": "Seebeck coefficient against doping and temperature", "of": {"carriers": "electrons"}, "method": {"name": "Boltzmann equation at a constant relaxation time, on r²SCAN's bands with spin–orbit coupling", "program": "The DFT code and BoltzTraP2 26.3.1", "known_error": "In our only tests with gaps over 1 eV in r²SCAN, on three oxides and TiCoSb, whose gaps reach 2.2 eV, it fell short of all 14 measured coefficients, typically by a third."}, "notes": ["BoltzTraP2 interpolated the bands from 159 k-points that symmetry leaves distinct, and misses further points near the edges by about 1 meV.", "Each mass is that of one parabolic band with as many electrons and the same conductivity or Seebeck coefficient.", "While one sign of carrier conducts, the coefficient depends on how the relaxation time changes with energy, and not on its length. The second set of values has scattering in proportion to the density of states, which in doped crystals missed measurements by more, nearly always falling short, and sometimes had the wrong sign.", "The highest power factor is sought among the dopings of 10¹⁷ to 10²¹ per cm³ that give the coefficient the carriers' own sign, and leave the Fermi level within 0.5 eV of the gap.", "Doping only moves the Fermi level in the static crystal's bands, which is crude at 10²¹ per cm³. Phonon drag and polarons are left out, and whether the crystal can be so doped or so heated isn't calculated.", "The remaining notes are on the crystal's structure and ground state.", "The gap of a halide in r²SCAN is typically 25 to 35% too narrow, by our tests."], "caution": "The crystal's structure or ground state is in some doubt; see the notes after the results.", "values": {"net_doping_per_cm3": [1e+18, 1e+19, 1e+20, 1e+21], "seebeck_coefficient_microvolt_per_K": {"300 K": [-530, -334, -152, -41], "600 K": [-621, -424, -231, -79], "900 K": [-674, -476, -282, -112]}, "seebeck_coefficient_with_scattering_by_density_of_states_microvolt_per_K": {"300 K": [-480, -285, -114, -21], "600 K": [-571, -374, -185, -44], "900 K": [-622, -424, -230, -66]}, "conductivity_over_relaxation_time_1e18_per_ohm_m_s": {"300 K": [0.052, 0.52, 5.2, 46], "600 K": [0.05, 0.5, 5.0, 45], "900 K": [0.048, 0.48, 4.8, 44]}, "fermi_level_above_the_conduction_band_bottom_eV": {"300 K": [-0.1, -0.03, 0.05, 0.25], "600 K": [-0.25, -0.12, 0.01, 0.24], "900 K": [-0.42, -0.24, -0.05, 0.23]}, "conductivity_mass_in_electron_masses": {"300 K": [0.54, 0.54, 0.55, 0.61], "600 K": [0.56, 0.56, 0.57, 0.62], "900 K": [0.58, 0.58, 0.59, 0.65]}, "seebeck_mass_in_electron_masses": {"300 K": [1.3, 1.3, 1.3, 1.4], "600 K": [1.3, 1.3, 1.4, 1.4], "900 K": [1.4, 1.4, 1.4, 1.4]}, "highest_power_factor_over_relaxation_time_1e10_W_per_m_K2_s": {"300 K": 12, "600 K": 33, "900 K": 57}, "doping_at_that_power_factor_per_cm3": {"300 K": 1e+20, "600 K": 4e+20, "900 K": 6e+20}, "seebeck_coefficient_at_that_power_factor_microvolt_per_K": {"300 K": -129, "600 K": -136, "900 K": -143}, "gap_of_these_bands_eV": 4.27}, "structure": {"cell": {"a": 8.053}, "sites": [["Ge", "4a", 0, 0, 0], ["Ge", "4b", 0.5, 0.5, 0.5], ["F", "24e", 0.2241, 0, 0]], "relaxed_in": "r²SCAN", "starting_structure": "a calculated one, made by putting other elements into a structure from the Materials Project or the Crystallography Open Database and relaxing it with the learned potential PET-OMat"}, "ground_state": {"method": "r²SCAN", "program": "dft", "energy_above_hull_meV_per_atom": 34, "magnetic_order": "none"}, "notes_on_the_results": {"notes": ["The bands have a gap of 4.27 eV, against a gap of 4.28 eV without spin–orbit coupling.", "Within 0.3 eV of their bottom, the conduction bands have minima at L (4 valleys). Valleys with a barrier of under 15 meV between them count as one.", "The remaining notes are on the crystal's structure and ground state.", "Only estimates put some other structures of this formula higher, so one may still be lower. They rest partly on a stored DFT result in the DFT code's r²SCAN+rVV10, shifted by a fit to the scale of the DFT code's r²SCAN, and partly on a structure that a learned potential relaxed, and DFT didn't."]}, "run_times": {"this_property": ["r²SCAN+SOC single point with band energies (8 atoms, 4×4×4 k-mesh, bands at 20 k-points): 11 s on 4 vCPUs (AMD EPYC).", "r²SCAN+SOC single point with band energies, 2 runs (8 atoms, 4×4×4 k-mesh): 9 s (bands at 95 k-points) and 12 s (bands at 84 k-points) on 16 vCPUs (AMD EPYC).", "BoltzTraP2, band interpolation and Boltzmann transport (8 atoms, 2 bands, 159 irreducible k-points): 6 s on 4 vCPUs (Intel Xeon).", "BoltzTraP2, band interpolation and search for valleys (8 atoms, 2 bands, 159 irreducible k-points): 4 s on 4 vCPUs (Intel Xeon).", "Together these used 7.0 vCPU-minutes."]}}